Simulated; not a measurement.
{"formula": "Ca7Ag2Au2", "space_group": "Imm2", "property": "relaxed structure and formation energy", "method": {"name": "r²SCAN", "program": "dft", "known_error": "On alloys and other crystals with few anions or none in our tests, it missed measured formation enthalpies by 0.05 eV per atom and volumes by 1.5% on average. Its competing phases and elements may have used any of our builds. Put on one zero, their energies agreed within 0.13 meV per atom in nine of ten, but about one magnetic run in fifty ended in another state."}, "notes": ["A learned potential took the relaxation's first steps, and DFT finished it. No distortion of lower symmetry was looked for, except any that an order of spins or orbitals brings, so the crystal may be unstable against one.", "The values with spin–orbit coupling rest on a further run, with no atom moved. All the others leave it out.", "The hull is built from a list of measured and predicted phases of these elements, in the same method. Most of those were relaxed by a learned potential and then loosely by DFT, which in a few left the potential's cell as it was.", "In our tests the cohesive energies of 22 transition metals missed by 0.4 eV per atom on average, and a compound carries its elements' errors in proportion.", "The states at the Fermi level are averaged over about 0.1 eV.", "A label such as Ca1 counts that element's sites, in the structure's order.", "The formation energy is relative to fcc Ca, fcc Ag and fcc Au.", "Our list of phases has no other structure of this formula, so none was compared."], "structure": {"cell": {"a": 4.25, "b": 15.786, "c": 9.694}, "sites": [["Ca", "2a", 0, 0, 0], ["Ca", "4d", 0, 0.1094, 0.4029], ["Ca", "4d", 0, 0.3176, 0.6177], ["Ca", "4d", 0, 0.3696, 0.2311], ["Ag", "4d", 0, 0.2372, 0.913], ["Au", "2a", 0, 0, 0.6694], ["Au", "2b", 0, 0.5, 0.7313]], "relaxed_in": "r²SCAN", "before_relaxation": {"source": "a calculated one from the Alexandria database", "space_group": "Imm2", "cell": {"a": 4.359, "b": 15.617, "c": 9.676}, "sites": [["Ca", "2a", 0, 0, 0], ["Ca", "4d", 0, 0.1116, 0.4015], ["Ca", "4d", 0, 0.3181, 0.618], ["Ca", "4d", 0, 0.3687, 0.229], ["Ag", "4d", 0, 0.2352, 0.9143], ["Au", "2a", 0, 0, 0.6685], ["Au", "2b", 0, 0.5, 0.7345]]}}, "values": {"formation_energy_eV_per_atom": -0.451, "energy_above_hull_meV_per_atom": 28, "cohesive_energy_eV_per_atom": 2.92, "band_gap_eV": 0.0, "states_at_fermi_level_per_eV_per_atom": 0.67, "unenhanced_sommerfeld_coefficient_mJ_per_K2_per_mol_of_atoms": 1.58, "density_g_per_cm3": 4.55, "volume_Å3_per_atom": 29.57, "magnetic_order": "none", "formation_energy_with_spin_orbit_eV_per_atom": -0.456, "band_gap_with_spin_orbit_eV": 0.0, "states_at_fermi_level_with_spin_orbit_per_eV_per_atom": 0.67, "dimensions_of_bonding": 3, "is_polar": true, "nearest_neighbours_Å": {"Ca–Au": 3.02, "Ca–Ag": 3.03}, "neighbours": {"Ca1": "3 Au (2 at 3.09 and 1 at 3.21 Å), 8 Ca (4 at 3.76 and 4 at 3.94 Å) and 2 Ag at 3.84 Å", "Ca2": "3 Au (1 at 3.11 and 2 at 3.20 Å), 2 Ag at 3.22 Å and 6 Ca at 3.46 to 3.89 Å", "Ca3": "3 Ag (2 at 3.03 and 1 at 3.13 Å), 1 Au at 3.08 Å and 8 Ca at 3.67 to 3.89 Å", "Ca4": "2 Au at 3.02 Å, 3 Ag (2 at 3.24 and 1 at 3.72 Å) and 7 Ca (2 at 3.80, 3 at 3.84 and 2 at 3.94 Å)", "Ag": "9 Ca (7 at 3.03 to 3.24 and 2 at 3.72 to 3.84 Å)", "Au1": "7 Ca (4 at 3.02, 2 at 3.11 and 1 at 3.21 Å)", "Au2": "8 Ca (2 at 3.08, 2 at 3.09 and 4 at 3.20 Å)"}, "lowest_mixture_of_other_formulas": [{"formula": "Ca5AgAu2", "space_group": "I4/mcm", "share_of_atoms": 0.582, "formation_energy_eV_per_atom": -0.569, "structure_is_from": "Alexandria"}, {"formula": "Ca5Ag3", "space_group": "I4/mcm", "share_of_atoms": 0.291, "formation_energy_eV_per_atom": -0.257, "structure_is_from": "the Materials Project"}, {"formula": "Ca5Au2", "space_group": "C2/c", "share_of_atoms": 0.127, "formation_energy_eV_per_atom": -0.573, "structure_is_from": "the Materials Project"}], "energy_above_that_mixture_meV_per_atom": 28}, "notes_on_the_results": {"notes": ["The relaxed crystal is itself among the listed phases, one from Alexandria.", "No lower state came from starting with parallel or opposed spins."]}, "run_times": {"relaxation_and_ground_state": ["The learned potential PET-MAD, first guess at the structure, which DFT may not use (11 atoms): 14 s on 4 vCPUs (AMD EPYC).", "r²SCAN single point, 12 runs (11 atoms): from 15 s (128 k-points, light settings) to 75 s (128 k-points, spin-polarised, light settings) on 4 vCPUs (AMD EPYC), summing to 10 min.", "r²SCAN single point, 3 runs (11 atoms, 128 k-points, spin-polarised, light settings): 31 to 32 s each on 16 vCPUs (AMD EPYC), summing to 94 s.", "r²SCAN relaxation (11 atoms, 135 k-points, 4 steps): 20 s on 16 vCPUs (AMD EPYC).", "r²SCAN single point with band energies (11 atoms, 135 k-points, bands at 135 k-points): 34 s on 16 vCPUs (AMD EPYC).", "r²SCAN single point with density of states (11 atoms, 81 k-points, 648-point k-mesh for the density of states): 17 s on 16 vCPUs (AMD EPYC).", "r²SCAN+SOC single point with density of states (11 atoms, 81 k-points, 648-point k-mesh for the density of states): 81 s on 16 vCPUs (AMD EPYC).", "Together these used 1.8 vCPU-hours."]}}